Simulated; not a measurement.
{"formula": "Y5IrCu4", "space_group": "P4/mmm", "property": "electric field gradients and quadrupole couplings", "method": {"name": "r²SCAN", "program": "dft", "known_error": "In our tests on 74 crystals, 83 quadrupole couplings of various elements lay typically 10% from the measured ones, and within 25% four times in five, though small ones can be far off."}, "notes": ["Spin–orbit coupling is left out, which can move the gradients at and beside Ir. In our tests it moved some heavy elements' by next to nothing, and Bi's in Bi₂Se₃ by over half."], "caution": "Some of these results are doubtful; see the notes after them.", "structure": {"cell": {"a": 3.456, "c": 17.303}, "sites": [["Y", "1a", 0, 0, 0], ["Y", "2g", 0, 0, 0.2009], ["Y", "2g", 0, 0, 0.4038], ["Ir", "1d", 0.5, 0.5, 0.5], ["Cu", "2h", 0.5, 0.5, 0.0991], ["Cu", "2h", 0.5, 0.5, 0.3002]], "relaxed_in": "r²SCAN", "starting_structure": "a calculated one from the Alexandria database"}, "values": {"sites": null}, "ground_state": {"method": "r²SCAN", "program": "dft", "energy_above_hull_meV_per_atom": 46, "magnetic_order": "none"}, "notes_on_the_results": {"notes": ["The gradients are for atoms at rest. Vzz is the tensor's principal value of largest size, in 10²¹ V/m², and η its asymmetry. C_Q is the size of eQVzz/h, for ¹⁹¹Ir, which has spin 3/2 and Q = +816 mb (Stone, IAEA, INDC(NDS)-0833, 2021). A site's number counts its element's sites in the structure's order. None is given as a value, since a gradient at Ir didn't settle.", "The gradient at Ir didn't settle, since its Vzz of about −1.21 changes by 0.82 on a coarser mesh of k-points.", "Vzz at other sites: Y1 −0.03, Y2 −1.00, Y3 +0.38, Cu1 −0.10, Cu2 +0.42. Vzz at Y3 is unsure, since it changes much with the k-points.", "At another element's site that isn't called unsure, a coarser mesh of k-points may change the gradient by up to a quarter, or by 0.04 × 10²¹ V/m² where it is small."]}, "run_times": {"this_property": ["r²SCAN single point with electric field gradients (10 atoms, 1,944 k-points, 800 eV cutoff): 57 s on 16 vCPUs (AMD EPYC).", "r²SCAN single point with electric field gradients (10 atoms, 900 k-points, 800 eV cutoff): 75 s on 4 vCPUs (AMD EPYC).", "Together these used 20 vCPU-minutes."]}}